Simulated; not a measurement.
{"material": "amorphous Al₀.₈Sm₀.₂O₁.₀₉N₀.₂₇ on GaN", "family": "amorphous insulators on GaN and silicon carbide", "design": {"channel": "GaN", "host": "Al", "guest": "Sm", "share": 0.2, "nitrogen": 0.2}, "what": "one periodic stack of amorphous Al₀.₈Sm₀.₂O₁.₀₉N₀.₂₇ and GaN(0001), with two interfaces", "formula": "Al44Ga120Sm11H18N137O66", "method": "Quenched from the melt with the learned potential PET-MAD, and partly relaxed in r²SCAN (our DFT code) with the channel's inner planes held. The barriers use this stack's line-up, HSE06 edges for the channel, and dielectric-dependent PBE0 edges for the vibrating glass. The channel is two mirrored halves, whose backs are capped with hydrogen and face each other across a gap.", "check_against_measurements": {"summary": "Barriers for holes were compared with 18 photoemission values from three groups, mostly of simple oxides on GaN. A change of insulator within one group's values was 0.63 eV off, against 1.03 eV for predicting no change, but among the metal oxides alone it was hardly better than predicting no change. Barriers for electrons failed the same check (1.6 eV off, no better than no change), and oxynitrides, the interface's own dipole and the other properties are unchecked.", "properties": {"barrier for holes": {"bar": "missed, with an error in a change of 0.63 eV, where 0.5 was allowed and predicting no change gives 1.03", "least_change_taken_as_resolved": "0.65 eV"}}, "failed": {"barrier for electrons": "an error in a change of 1.63 eV, against a bar of 0.50 and 1.60 for predicting no change"}}, "known_limit": "Against 12 measured cases on GaN and SiC, ten of this method's conduction edges were within about 0.8 eV, as often high as low. MgO's was about 3 eV too low, and that of an oxide of Al and Ti 1.5 eV too high. So a change in the barrier for electrons between insulators was no better than predicting none. Where our DFT code holds a lanthanide's 4f shell in the core, it uses pslibrary's PAW files with an added f projector. That projector was set by agreement with VASP, so a repeat in VASP isn't wholly independent.", "caveats": ["The learned potential treated Sm as Y. DFT has Sm with its 4f shell in the core, so the edges leave out any 4f levels.", "By our own rule, a cell is partly crystallised if its cations' strongest Bragg peak is over half a perfect crystal's. Glassy ones have 0.15 to 0.4 of it, and some lie between.", "The hybrid's gaps of these glasses can miss those of real films by about 2 eV either way. Silica's is 9.9 eV against a measured 8.9 (Afanas'ev and Stesmans, 2000), and MgO's barriers on GaN are 2.3 eV for holes and 0.1 for electrons, against a measured 1.2 and 2.8 (Supardan and colleagues, 2019)."], "against_photoemission": "This very pair wasn't compared. In the check's Al₂O₃ on GaN, the insulator's conduction edge over the channel's valence edge is 0.13 eV above the median of 3 series of measurements (whose values span 0.8 eV), and the barrier for holes is within 0.1 eV of the median of 2 series of measurements (whose values span 0.8 eV). Nitrogen moves the valence edge, and this design may miss by another amount.", "quench_ps": 13.8, "partly_crystallised": false, "strongest_bragg_peak_of_the_cations": 0.217, "barriers_ev": {"electrons": 1.554, "holes": 0.674}, "r2scan_gap_at_one_k_point_ev": 1.371, "largest_force_left_ev_angstrom": 0.118, "structure_from_learned_potential": {"lattice_angstrom": [[9.567, 5.524, 0.0], [-9.567, 5.524, 0.0], [0.0, 0.0, 46.204]], "sites_fractional": [["Ga", 0.0006, 0.5046, 0.604], ["Ga", 0.1653, 0.8364, 0.6075], ["Ga", 0.9987, 0.0035, 0.6061], ["Ga", 0.1631, 0.339, 0.6077], ["Ga", 0.3335, 0.6726, 0.6082], ["Ga", 0.3286, 0.1674, 0.6074], ["Ga", 0.4932, 0.5014, 0.6108], ["Ga", 0.6649, 0.8321, 0.6106], ["Ga", 0.4986, 0.0018, 0.6034], ["Ga", 0.6687, 0.3409, 0.6041], ["Ga", 0.8327, 0.6708, 0.6117], ["Ga", 0.8327, 0.1679, 0.6039], ["N", 0.1675, 0.6728, 0.5926], ["N", 0.3312, 0.004, 0.5927], ["N", 0.165, 0.1719, 0.5932], ["N", 0.331, 0.5036, 0.5938], ["N", 0.5026, 0.835, 0.5934], ["N", 0.4964, 0.336, 0.5949], ["N", 0.663, 0.6646, 0.5957], ["N", 0.8283, 0.9974, 0.5933], ["N", 0.6666, 0.1707, 0.592], ["N", 0.8346, 0.5083, 0.5925], ["N", 0.9985, 0.836, 0.5943], ["N", 0.998, 0.3355, 0.592], ["Ga", 0.1679, 0.6683, 0.5508], ["Ga", 0.3321, 0.0004, 0.5506], ["Ga", 0.1664, 0.1675, 0.5511], ["Ga", 0.3336, 0.5006, 0.5517], ["Ga", 0.501, 0.8323, 0.5512], ["Ga", 0.4987, 0.3342, 0.5516], ["Ga", 0.6664, 0.666, 0.5528], ["Ga", 0.8318, 0.998, 0.551], ["Ga", 0.6668, 0.1672, 0.55], ["Ga", 0.8339, 0.5025, 0.5507], ["Ga", 0.9992, 0.8326, 0.5518], ["Ga", 0.0007, 0.3337, 0.5502], ["N", 0.0, 0.5, 0.5372], ["N", 0.1667, 0.8333, 0.5372], ["N", 0.0, 0.0, 0.5372], ["N", 0.1667, 0.3333, 0.5372], ["N", 0.3333, 0.6667, 0.5372], ["N", 0.3333, 0.1667, 0.5372], ["N", 0.5, 0.5, 0.5372], ["N", 0.6667, 0.8333, 0.5372], ["N", 0.5, 0.0, 0.5372], ["N", 0.6667, 0.3333, 0.5372], ["N", 0.8333, 0.6667, 0.5372], ["N", 0.8333, 0.1667, 0.5372], ["Ga", 0.0, 0.5, 0.4948], ["Ga", 0.1667, 0.8333, 0.4948], ["Ga", 0.0, 0.0, 0.4948], ["Ga", 0.1667, 0.3333, 0.4948], ["Ga", 0.3333, 0.6667, 0.4948], ["Ga", 0.3333, 0.1667, 0.4948], ["Ga", 0.5, 0.5, 0.4948], ["Ga", 0.6667, 0.8333, 0.4948], ["Ga", 0.5, 0.0, 0.4948], ["Ga", 0.6667, 0.3333, 0.4948], ["Ga", 0.8333, 0.6667, 0.4948], ["Ga", 0.8333, 0.1667, 0.4948], ["N", 0.1667, 0.6667, 0.481], ["N", 0.3333, 1.0, 0.481], ["N", 0.1667, 0.1667, 0.481], ["N", 0.3333, 0.5, 0.481], ["N", 0.5, 0.8333, 0.481], ["N", 0.5, 0.3333, 0.481], ["N", 0.6667, 0.6667, 0.481], ["N", 0.8333, 1.0, 0.481], ["N", 0.6667, 0.1667, 0.481], ["N", 0.8333, 0.5, 0.481], ["N", 0.0, 0.8333, 0.481], ["N", 1.0, 0.3333, 0.481], ["Ga", 0.1667, 0.6667, 0.4386], ["Ga", 0.3333, 1.0, 0.4386], ["Ga", 0.1667, 0.1667, 0.4386], ["Ga", 0.3333, 0.5, 0.4386], ["Ga", 0.5, 0.8333, 0.4386], ["Ga", 0.5, 0.3333, 0.4386], ["Ga", 0.6667, 0.6667, 0.4386], ["Ga", 0.8333, 1.0, 0.4386], ["Ga", 0.6667, 0.1667, 0.4386], ["Ga", 0.8333, 0.5, 0.4386], ["Ga", 0.0, 0.8333, 0.4386], ["Ga", 1.0, 0.3333, 0.4386], ["N", 0.0, 0.5, 0.4248], ["N", 0.1667, 0.8333, 0.4248], ["N", 0.0, 0.0, 0.4248], ["N", 0.1667, 0.3333, 0.4248], ["N", 0.3333, 0.6667, 0.4248], ["N", 0.3333, 0.1667, 0.4248], ["N", 0.5, 0.5, 0.4248], ["N", 0.6667, 0.8333, 0.4248], ["N", 0.5, 0.0, 0.4248], ["N", 0.6667, 0.3333, 0.4248], ["N", 0.8333, 0.6667, 0.4248], ["N", 0.8333, 0.1667, 0.4248], ["Ga", 0.0, 0.5, 0.3824], ["Ga", 0.1667, 0.8333, 0.3824], ["Ga", 0.0, 0.0, 0.3824], ["Ga", 0.1667, 0.3333, 0.3824], ["Ga", 0.3333, 0.6667, 0.3824], ["Ga", 0.3333, 0.1667, 0.3824], ["Ga", 0.5, 0.5, 0.3824], ["Ga", 0.6667, 0.8333, 0.3824], ["Ga", 0.5, 0.0, 0.3824], ["Ga", 0.6667, 0.3333, 0.3824], ["Ga", 0.8333, 0.6667, 0.3824], ["Ga", 0.8333, 0.1667, 0.3824], ["N", 0.1667, 0.6667, 0.3686], ["N", 0.3333, 1.0, 0.3686], ["N", 0.1667, 0.1667, 0.3686], ["N", 0.3333, 0.5, 0.3686], ["N", 0.5, 0.8333, 0.3686], ["N", 0.5, 0.3333, 0.3686], ["N", 0.6667, 0.6667, 0.3686], ["N", 0.8333, 1.0, 0.3686], ["N", 0.6667, 0.1667, 0.3686], ["N", 0.8333, 0.5, 0.3686], ["N", 0.0, 0.8333, 0.3686], ["N", 1.0, 0.3333, 0.3686], ["H", 0.3333, 1.0, 0.3465], ["H", 0.1667, 0.1667, 0.3465], ["H", 0.3333, 0.5, 0.3465], ["H", 0.5, 0.8333, 0.3465], ["H", 0.6667, 0.6667, 0.3465], ["H", 0.6667, 0.1667, 0.3465], ["H", 0.8333, 0.5, 0.3465], ["H", 0.0, 0.8333, 0.3465], ["H", 1.0, 0.3333, 0.3465], ["Ga", 0.0061, 0.4987, 0.9991], ["Ga", 0.1726, 0.837, 0.9974], ["Ga", 0.0015, 0.9987, 0.003], ["Ga", 0.1688, 0.3356, 0.9996], ["Ga", 0.3371, 0.6687, 0.0033], ["Ga", 0.3432, 0.1675, 0.0024], ["Ga", 0.5038, 0.4998, 0.0006], ["Ga", 0.6696, 0.8331, 0.0031], ["Ga", 0.5076, 0.0021, 0.9987], ["Ga", 0.6743, 0.3383, 0.9969], ["Ga", 0.8382, 0.6671, 0.9994], ["Ga", 0.8364, 0.1641, 0.9988], ["N", 0.1691, 0.669, 0.014], ["N", 0.3386, 0.9976, 0.0143], ["N", 0.171, 0.1686, 0.0138], ["N", 0.336, 0.4995, 0.0138], ["N", 0.505, 0.8354, 0.0151], ["N", 0.5091, 0.3367, 0.0146], ["N", 0.6714, 0.6669, 0.0139], ["N", 0.8356, 0.9997, 0.0149], ["N", 0.6727, 0.1709, 0.0126], ["N", 0.8392, 0.5012, 0.0132], ["N", 0.0048, 0.833, 0.0134], ["N", 0.0014, 0.3305, 0.0135], ["Ga", 0.1659, 0.6672, 0.0561], ["Ga", 0.3337, 0.9985, 0.0561], ["Ga", 0.1677, 0.1676, 0.0563], ["Ga", 0.3336, 0.4993, 0.0564], ["Ga", 0.5006, 0.8346, 0.0569], ["Ga", 0.5022, 0.3339, 0.0563], ["Ga", 0.6676, 0.6663, 0.0564], ["Ga", 0.8336, 0.0009, 0.057], ["Ga", 0.6673, 0.1678, 0.0552], ["Ga", 0.8336, 0.4993, 0.0555], ["Ga", 0.0011, 0.8324, 0.056], ["Ga", 0.9999, 0.333, 0.0559], ["N", 0.0, 0.5, 0.0701], ["N", 0.1667, 0.8333, 0.0701], ["N", 0.0, 0.0, 0.0701], ["N", 0.1667, 0.3333, 0.0701], ["N", 0.3333, 0.6667, 0.0701], ["N", 0.3333, 0.1667, 0.0701], ["N", 0.5, 0.5, 0.0701], ["N", 0.6667, 0.8333, 0.0701], ["N", 0.5, 0.0, 0.0701], ["N", 0.6667, 0.3333, 0.0701], ["N", 0.8333, 0.6667, 0.0701], ["N", 0.8333, 0.1667, 0.0701], ["Ga", 0.0, 0.5, 0.1124], ["Ga", 0.1667, 0.8333, 0.1124], ["Ga", 0.0, 0.0, 0.1124], ["Ga", 0.1667, 0.3333, 0.1124], ["Ga", 0.3333, 0.6667, 0.1124], ["Ga", 0.3333, 0.1667, 0.1124], ["Ga", 0.5, 0.5, 0.1124], ["Ga", 0.6667, 0.8333, 0.1124], ["Ga", 0.5, 0.0, 0.1124], ["Ga", 0.6667, 0.3333, 0.1124], ["Ga", 0.8333, 0.6667, 0.1124], ["Ga", 0.8333, 0.1667, 0.1124], ["N", 0.1667, 0.6667, 0.1263], ["N", 0.3333, 1.0, 0.1263], ["N", 0.1667, 0.1667, 0.1263], ["N", 0.3333, 0.5, 0.1263], ["N", 0.5, 0.8333, 0.1263], ["N", 0.5, 0.3333, 0.1263], ["N", 0.6667, 0.6667, 0.1263], ["N", 0.8333, 1.0, 0.1263], ["N", 0.6667, 0.1667, 0.1263], ["N", 0.8333, 0.5, 0.1263], ["N", 0.0, 0.8333, 0.1263], ["N", 1.0, 0.3333, 0.1263], ["Ga", 0.1667, 0.6667, 0.1686], ["Ga", 0.3333, 1.0, 0.1686], ["Ga", 0.1667, 0.1667, 0.1686], ["Ga", 0.3333, 0.5, 0.1686], ["Ga", 0.5, 0.8333, 0.1686], ["Ga", 0.5, 0.3333, 0.1686], ["Ga", 0.6667, 0.6667, 0.1686], ["Ga", 0.8333, 1.0, 0.1686], ["Ga", 0.6667, 0.1667, 0.1686], ["Ga", 0.8333, 0.5, 0.1686], ["Ga", 0.0, 0.8333, 0.1686], ["Ga", 1.0, 0.3333, 0.1686], ["N", 0.0, 0.5, 0.1825], ["N", 0.1667, 0.8333, 0.1825], ["N", 0.0, 0.0, 0.1825], ["N", 0.1667, 0.3333, 0.1825], ["N", 0.3333, 0.6667, 0.1825], ["N", 0.3333, 0.1667, 0.1825], ["N", 0.5, 0.5, 0.1825], ["N", 0.6667, 0.8333, 0.1825], ["N", 0.5, 0.0, 0.1825], ["N", 0.6667, 0.3333, 0.1825], ["N", 0.8333, 0.6667, 0.1825], ["N", 0.8333, 0.1667, 0.1825], ["Ga", 0.0, 0.5, 0.2248], ["Ga", 0.1667, 0.8333, 0.2248], ["Ga", 0.0, 0.0, 0.2248], ["Ga", 0.1667, 0.3333, 0.2248], ["Ga", 0.3333, 0.6667, 0.2248], ["Ga", 0.3333, 0.1667, 0.2248], ["Ga", 0.5, 0.5, 0.2248], ["Ga", 0.6667, 0.8333, 0.2248], ["Ga", 0.5, 0.0, 0.2248], ["Ga", 0.6667, 0.3333, 0.2248], ["Ga", 0.8333, 0.6667, 0.2248], ["Ga", 0.8333, 0.1667, 0.2248], ["N", 0.1667, 0.6667, 0.2387], ["N", 0.3333, 1.0, 0.2387], ["N", 0.1667, 0.1667, 0.2387], ["N", 0.3333, 0.5, 0.2387], ["N", 0.5, 0.8333, 0.2387], ["N", 0.5, 0.3333, 0.2387], ["N", 0.6667, 0.6667, 0.2387], ["N", 0.8333, 1.0, 0.2387], ["N", 0.6667, 0.1667, 0.2387], ["N", 0.8333, 0.5, 0.2387], ["N", 0.0, 0.8333, 0.2387], ["N", 1.0, 0.3333, 0.2387], ["H", 0.3333, 1.0, 0.2608], ["H", 0.1667, 0.1667, 0.2608], ["H", 0.3333, 0.5, 0.2608], ["H", 0.5, 0.8333, 0.2608], ["H", 0.6667, 0.6667, 0.2608], ["H", 0.6667, 0.1667, 0.2608], ["H", 0.8333, 0.5, 0.2608], ["H", 0.0, 0.8333, 0.2608], ["H", 1.0, 0.3333, 0.2608], ["Sm", 0.0612, 0.5939, 0.7287], ["O", 0.474, 0.8637, 0.6928], ["O", 0.5145, 0.753, 0.9126], ["O", 0.6682, 0.8106, 0.6511], ["O", 0.1593, 0.0098, 0.8307], ["O", 0.2905, 0.2657, 0.8616], ["Al", 0.7549, 0.2704, 0.7214], ["Al", 0.5407, 0.0812, 0.7649], ["O", 0.6622, 0.3542, 0.7351], ["Al", 0.5106, 0.0244, 0.7088], ["O", 0.8331, 0.8597, 0.9194], ["O", 0.1317, 0.3065, 0.9035], ["O", 0.7138, 0.8899, 0.7767], ["O", 0.9069, 0.3013, 0.7974], ["Sm", 0.657, 0.6508, 0.9288], ["Al", 0.8619, 0.9269, 0.851], ["O", 0.0045, 0.505, 0.6446], ["O", 0.9219, 0.3594, 0.7389], ["O", 0.419, 0.378, 0.7727], ["O", 0.6476, 0.5628, 0.8875], ["Al", 0.9802, 0.2753, 0.7621], ["O", 0.7037, 0.3154, 0.8919], ["Al", 0.9507, 0.1955, 0.8891], ["Al", 0.5281, 0.0858, 0.8197], ["Sm", 0.0465, 0.7975, 0.8281], ["O", 0.1126, 0.98, 0.7021], ["Al", 0.3551, 0.0109, 0.9453], ["O", 0.8676, 0.5414, 0.7906], ["N", 0.4415, 0.9396, 0.7915], ["O", 0.8252, 0.1628, 0.6454], ["O", 0.269, 0.2741, 0.6998], ["N", 0.1428, 0.3394, 0.6497], ["O", 0.4254, 0.0848, 0.7379], ["Sm", 0.5572, 0.8288, 0.8113], ["O", 0.4269, 0.6117, 0.7908], ["O", 0.7362, 0.3574, 0.8378], ["Al", 0.2366, 0.264, 0.7777], ["O", 0.2195, 0.6323, 0.7639], ["N", 0.6803, 0.3592, 0.9545], ["Al", 0.7754, 0.3671, 0.801], ["Al", 0.1862, 0.6747, 0.9472], ["N", 0.1878, 0.8426, 0.9551], ["Al", 0.2945, 0.3218, 0.6629], ["N", 0.5071, 0.991, 0.9574], ["O", 0.6173, 0.5488, 0.7089], ["O", 0.6452, 0.1785, 0.6909], ["Al", 0.8504, 0.1601, 0.824], ["O", 0.8263, 0.1279, 0.959], ["Al", 0.1584, 0.5199, 0.6611], ["O", 0.8417, 0.6621, 0.9588], ["O", 0.3443, 0.6878, 0.9629], ["Al", 0.852, 0.5026, 0.6581], ["O", 0.9998, 0.538, 0.859], ["Al", 0.6713, 0.17, 0.6545], ["N", 0.8481, 0.6633, 0.6524], ["Al", 0.267, 0.7988, 0.7797], ["O", 0.5129, 0.018, 0.6435], ["Al", 0.7513, 0.5134, 0.7159], ["N", 0.0229, 0.5081, 0.9582], ["Al", 0.0932, 0.1302, 0.7201], ["O", 0.4446, 0.4769, 0.6508], ["Sm", 0.689, 0.1814, 0.9284], ["O", 0.4374, 0.8542, 0.8737], ["Al", 0.6194, 0.6684, 0.7353], ["Sm", 0.1334, 0.5165, 0.8244], ["O", 0.8499, 0.461, 0.6951], ["O", 0.5126, 0.492, 0.9607], ["O", 0.4444, 0.0965, 0.8505], ["O", 0.8617, 0.7637, 0.8508], ["Al", 0.6131, 0.8896, 0.8842], ["O", 0.9988, 0.0117, 0.9619], ["Al", 0.8443, 0.3716, 0.8677], ["Al", 0.4947, 0.3327, 0.9463], ["O", 0.3484, 0.9924, 0.6898], ["O", 0.2061, 0.8735, 0.6471], ["O", 0.1581, 0.315, 0.9587], ["Al", 0.6733, 0.6546, 0.8554], ["Sm", 0.5466, 0.3329, 0.8682], ["O", 0.1812, 0.8313, 0.7507], ["Al", 0.2231, 0.0122, 0.67], ["N", 0.2148, 0.1362, 0.7503], ["O", 0.6075, 0.2201, 0.7912], ["Al", 0.8487, 0.6649, 0.7708], ["N", 0.6676, 0.823, 0.8544], ["Al", 0.3632, 0.8666, 0.6631], ["O", 0.2111, 0.3001, 0.8152], ["Al", 0.3189, 0.5533, 0.759], ["Sm", 0.483, 0.6785, 0.6793], ["Al", 0.5282, 0.5249, 0.7935], ["O", 0.7216, 0.8339, 0.7188], ["O", 0.1673, 0.8272, 0.8794], ["O", 0.1711, 0.3748, 0.7633], ["Al", 0.0792, 0.6441, 0.8894], ["O", 0.1846, 0.7242, 0.8133], ["Sm", 0.4395, 0.3041, 0.7302], ["Al", 0.756, 0.9839, 0.7417], ["N", 0.1975, 0.6052, 0.911], ["Al", 0.1215, 0.1383, 0.8389], ["O", 0.9613, 0.1179, 0.6959], ["O", 0.99, 0.021, 0.6462], ["O", 0.4144, 0.0522, 0.9091], ["Al", 0.349, 0.667, 0.8862], ["N", 0.343, 0.1675, 0.9617], ["O", 0.1722, 0.5555, 0.6977], ["O", 0.7077, 0.3395, 0.6434], ["Al", 0.9811, 0.1713, 0.6602], ["O", 0.943, 0.6247, 0.9122], ["N", 0.9447, 0.0972, 0.7534], ["Al", 0.3496, 0.4279, 0.8414], ["O", 0.9388, 0.8288, 0.7869], ["N", 0.3215, 0.6844, 0.6486], ["O", 0.8867, 0.6545, 0.7343], ["Al", 0.1703, 0.1581, 0.9521], ["Al", 0.5014, 0.8263, 0.9482], ["O", 0.9196, 0.3154, 0.9113], ["O", 0.6694, 0.0585, 0.8274], ["O", 0.6624, 0.8372, 0.9613], ["Al", 0.3544, 0.9603, 0.8766], ["Al", 0.8649, 0.5198, 0.9444], ["O", 0.9941, 0.0732, 0.8719], ["Sm", 0.8544, 0.8452, 0.676], ["O", 0.6679, 0.6185, 0.7686], ["N", 0.3059, 0.5571, 0.8539], ["N", 0.6612, 0.0799, 0.7382], ["Al", 0.0868, 0.4068, 0.9296], ["O", 0.441, 0.6108, 0.7311], ["O", 0.4298, 0.3326, 0.9111], ["N", 0.5412, 0.502, 0.8321], ["O", 0.2974, 0.1689, 0.6485], ["Al", 0.2545, 0.2495, 0.8986], ["Sm", 0.0261, 0.8559, 0.9229], ["O", 0.9172, 0.263, 0.856], ["O", 0.1643, 0.0895, 0.9171], ["Al", 0.8266, 0.9795, 0.9439], ["Al", 0.2299, 0.9907, 0.7345], ["O", 0.7518, 0.0387, 0.9027], ["Al", 0.9025, 0.9682, 0.7841], ["N", 0.933, 0.0536, 0.8194]]}, "structure_after_r2scan": {"lattice_angstrom": [[9.567, 5.524, 0.0], [-9.567, 5.524, 0.0], [0.0, 0.0, 46.204]], "sites_fractional": [["Ga", 0.9993, 0.502, 0.6035], ["Ga", 0.1634, 0.8333, 0.6079], ["Ga", 0.9971, 0.0004, 0.6061], ["Ga", 0.161, 0.3354, 0.607], ["Ga", 0.3321, 0.6704, 0.6077], ["Ga", 0.3266, 0.1642, 0.6071], ["Ga", 0.4912, 0.4979, 0.6104], ["Ga", 0.6625, 0.8289, 0.6104], ["Ga", 0.4981, 0.9986, 0.6029], ["Ga", 0.6668, 0.3371, 0.6041], ["Ga", 0.8313, 0.668, 0.6109], ["Ga", 0.8319, 0.1655, 0.6036], ["N", 0.1655, 0.6708, 0.5923], ["N", 0.3301, 0.0011, 0.5928], ["N", 0.1635, 0.1687, 0.5928], ["N", 0.3295, 0.501, 0.5935], ["N", 0.5015, 0.8323, 0.5929], ["N", 0.4951, 0.3328, 0.5947], ["N", 0.6609, 0.6618, 0.5953], ["N", 0.8269, 0.9948, 0.5931], ["N", 0.6657, 0.1682, 0.5917], ["N", 0.8326, 0.5043, 0.5922], ["N", 0.998, 0.8341, 0.594], ["N", 0.9965, 0.3331, 0.5915], ["Ga", 0.1677, 0.6683, 0.5507], ["Ga", 0.3319, 0.0, 0.5507], ["Ga", 0.1661, 0.1671, 0.551], ["Ga", 0.3334, 0.5004, 0.5516], ["Ga", 0.5009, 0.8318, 0.551], ["Ga", 0.4985, 0.334, 0.5516], ["Ga", 0.6659, 0.6657, 0.5527], ["Ga", 0.8317, 0.9976, 0.551], ["Ga", 0.6669, 0.1671, 0.5499], ["Ga", 0.8337, 0.502, 0.5506], ["Ga", 0.9994, 0.8325, 0.5517], ["Ga", 0.0005, 0.3335, 0.55], ["N", 0.0, 0.5, 0.5372], ["N", 0.1667, 0.8333, 0.5372], ["N", 0.0, 0.0, 0.5372], ["N", 0.1667, 0.3333, 0.5372], ["N", 0.3333, 0.6667, 0.5372], ["N", 0.3333, 0.1667, 0.5372], ["N", 0.5, 0.5, 0.5372], ["N", 0.6667, 0.8333, 0.5372], ["N", 0.5, 0.0, 0.5372], ["N", 0.6667, 0.3333, 0.5372], ["N", 0.8333, 0.6667, 0.5372], ["N", 0.8333, 0.1667, 0.5372], ["Ga", 0.0, 0.5, 0.4948], ["Ga", 0.1667, 0.8333, 0.4948], ["Ga", 0.0, 0.0, 0.4948], ["Ga", 0.1667, 0.3333, 0.4948], ["Ga", 0.3333, 0.6667, 0.4948], ["Ga", 0.3333, 0.1667, 0.4948], ["Ga", 0.5, 0.5, 0.4948], ["Ga", 0.6667, 0.8333, 0.4948], ["Ga", 0.5, 0.0, 0.4948], ["Ga", 0.6667, 0.3333, 0.4948], ["Ga", 0.8333, 0.6667, 0.4948], ["Ga", 0.8333, 0.1667, 0.4948], ["N", 0.1667, 0.6667, 0.481], ["N", 0.3333, 1.0, 0.481], ["N", 0.1667, 0.1667, 0.481], ["N", 0.3333, 0.5, 0.481], ["N", 0.5, 0.8333, 0.481], ["N", 0.5, 0.3333, 0.481], ["N", 0.6667, 0.6667, 0.481], ["N", 0.8333, 1.0, 0.481], ["N", 0.6667, 0.1667, 0.481], ["N", 0.8333, 0.5, 0.481], ["N", 0.0, 0.8333, 0.481], ["N", 1.0, 0.3333, 0.481], ["Ga", 0.1667, 0.6667, 0.4386], ["Ga", 0.3333, 1.0, 0.4386], ["Ga", 0.1667, 0.1667, 0.4386], ["Ga", 0.3333, 0.5, 0.4386], ["Ga", 0.5, 0.8333, 0.4386], ["Ga", 0.5, 0.3333, 0.4386], ["Ga", 0.6667, 0.6667, 0.4386], ["Ga", 0.8333, 1.0, 0.4386], ["Ga", 0.6667, 0.1667, 0.4386], ["Ga", 0.8333, 0.5, 0.4386], ["Ga", 0.0, 0.8333, 0.4386], ["Ga", 1.0, 0.3333, 0.4386], ["N", 0.0, 0.5, 0.4248], ["N", 0.1667, 0.8333, 0.4248], ["N", 0.0, 0.0, 0.4248], ["N", 0.1667, 0.3333, 0.4248], ["N", 0.3333, 0.6667, 0.4248], ["N", 0.3333, 0.1667, 0.4248], ["N", 0.5, 0.5, 0.4248], ["N", 0.6667, 0.8333, 0.4248], ["N", 0.5, 0.0, 0.4248], ["N", 0.6667, 0.3333, 0.4248], ["N", 0.8333, 0.6667, 0.4248], ["N", 0.8333, 0.1667, 0.4248], ["Ga", 0.0, 0.5, 0.3824], ["Ga", 0.1667, 0.8333, 0.3824], ["Ga", 0.0, 0.0, 0.3824], ["Ga", 0.1667, 0.3333, 0.3824], ["Ga", 0.3333, 0.6667, 0.3824], ["Ga", 0.3333, 0.1667, 0.3824], ["Ga", 0.5, 0.5, 0.3824], ["Ga", 0.6667, 0.8333, 0.3824], ["Ga", 0.5, 0.0, 0.3824], ["Ga", 0.6667, 0.3333, 0.3824], ["Ga", 0.8333, 0.6667, 0.3824], ["Ga", 0.8333, 0.1667, 0.3824], ["N", 0.1667, 0.6667, 0.3686], ["N", 0.3333, 1.0, 0.3686], ["N", 0.1667, 0.1667, 0.3686], ["N", 0.3333, 0.5, 0.3686], ["N", 0.5, 0.8333, 0.3686], ["N", 0.5, 0.3333, 0.3686], ["N", 0.6667, 0.6667, 0.3686], ["N", 0.8333, 1.0, 0.3686], ["N", 0.6667, 0.1667, 0.3686], ["N", 0.8333, 0.5, 0.3686], ["N", 0.0, 0.8333, 0.3686], ["N", 1.0, 0.3333, 0.3686], ["H", 0.3333, 1.0, 0.3465], ["H", 0.1667, 0.1667, 0.3465], ["H", 0.3333, 0.5, 0.3465], ["H", 0.5, 0.8333, 0.3465], ["H", 0.6667, 0.6667, 0.3465], ["H", 0.6667, 0.1667, 0.3465], ["H", 0.8333, 0.5, 0.3465], ["H", 0.0, 0.8333, 0.3465], ["H", 1.0, 0.3333, 0.3465], ["Ga", 0.0043, 0.4977, 0.9989], ["Ga", 0.1711, 0.8361, 0.9974], ["Ga", 0.0026, 0.9987, 0.0041], ["Ga", 0.1675, 0.3351, 0.9996], ["Ga", 0.3349, 0.6676, 0.0034], ["Ga", 0.3421, 0.1666, 0.0028], ["Ga", 0.5013, 0.4986, 0.0015], ["Ga", 0.6663, 0.8309, 0.0043], ["Ga", 0.505, 0.0008, 0.9993], ["Ga", 0.6727, 0.3393, 0.997], ["Ga", 0.837, 0.6666, 0.9995], ["Ga", 0.8351, 0.164, 0.999], ["N", 0.1672, 0.6679, 0.0141], ["N", 0.3366, 0.9966, 0.0147], ["N", 0.1709, 0.1689, 0.0143], ["N", 0.3338, 0.499, 0.0142], ["N", 0.5024, 0.8341, 0.0156], ["N", 0.5075, 0.3357, 0.015], ["N", 0.6703, 0.6656, 0.0143], ["N", 0.8347, 0.9989, 0.015], ["N", 0.6716, 0.1706, 0.0126], ["N", 0.8385, 0.5013, 0.0133], ["N", 0.0037, 0.832, 0.0138], ["N", 0.0002, 0.3299, 0.0136], ["Ga", 0.1656, 0.6671, 0.056], ["Ga", 0.3334, 0.9984, 0.0562], ["Ga", 0.168, 0.1681, 0.0566], ["Ga", 0.3331, 0.4993, 0.0565], ["Ga", 0.4998, 0.8343, 0.0572], ["Ga", 0.5021, 0.3337, 0.0565], ["Ga", 0.6676, 0.6659, 0.0566], ["Ga", 0.8335, 0.001, 0.0571], ["Ga", 0.6672, 0.168, 0.0552], ["Ga", 0.8336, 0.4994, 0.0555], ["Ga", 0.0009, 0.8319, 0.0561], ["Ga", 0.9998, 0.3331, 0.0558], ["N", 0.0, 0.5, 0.0701], ["N", 0.1667, 0.8333, 0.0701], ["N", 0.0, 0.0, 0.0701], ["N", 0.1667, 0.3333, 0.0701], ["N", 0.3333, 0.6667, 0.0701], ["N", 0.3333, 0.1667, 0.0701], ["N", 0.5, 0.5, 0.0701], ["N", 0.6667, 0.8333, 0.0701], ["N", 0.5, 0.0, 0.0701], ["N", 0.6667, 0.3333, 0.0701], ["N", 0.8333, 0.6667, 0.0701], ["N", 0.8333, 0.1667, 0.0701], ["Ga", 0.0, 0.5, 0.1124], ["Ga", 0.1667, 0.8333, 0.1124], ["Ga", 0.0, 0.0, 0.1124], ["Ga", 0.1667, 0.3333, 0.1124], ["Ga", 0.3333, 0.6667, 0.1124], ["Ga", 0.3333, 0.1667, 0.1124], ["Ga", 0.5, 0.5, 0.1124], ["Ga", 0.6667, 0.8333, 0.1124], ["Ga", 0.5, 0.0, 0.1124], ["Ga", 0.6667, 0.3333, 0.1124], ["Ga", 0.8333, 0.6667, 0.1124], ["Ga", 0.8333, 0.1667, 0.1124], ["N", 0.1667, 0.6667, 0.1263], ["N", 0.3333, 1.0, 0.1263], ["N", 0.1667, 0.1667, 0.1263], ["N", 0.3333, 0.5, 0.1263], ["N", 0.5, 0.8333, 0.1263], ["N", 0.5, 0.3333, 0.1263], ["N", 0.6667, 0.6667, 0.1263], ["N", 0.8333, 1.0, 0.1263], ["N", 0.6667, 0.1667, 0.1263], ["N", 0.8333, 0.5, 0.1263], ["N", 0.0, 0.8333, 0.1263], ["N", 1.0, 0.3333, 0.1263], ["Ga", 0.1667, 0.6667, 0.1686], ["Ga", 0.3333, 1.0, 0.1686], ["Ga", 0.1667, 0.1667, 0.1686], ["Ga", 0.3333, 0.5, 0.1686], ["Ga", 0.5, 0.8333, 0.1686], ["Ga", 0.5, 0.3333, 0.1686], ["Ga", 0.6667, 0.6667, 0.1686], ["Ga", 0.8333, 1.0, 0.1686], ["Ga", 0.6667, 0.1667, 0.1686], ["Ga", 0.8333, 0.5, 0.1686], ["Ga", 0.0, 0.8333, 0.1686], ["Ga", 1.0, 0.3333, 0.1686], ["N", 0.0, 0.5, 0.1825], ["N", 0.1667, 0.8333, 0.1825], ["N", 0.0, 0.0, 0.1825], ["N", 0.1667, 0.3333, 0.1825], ["N", 0.3333, 0.6667, 0.1825], ["N", 0.3333, 0.1667, 0.1825], ["N", 0.5, 0.5, 0.1825], ["N", 0.6667, 0.8333, 0.1825], ["N", 0.5, 0.0, 0.1825], ["N", 0.6667, 0.3333, 0.1825], ["N", 0.8333, 0.6667, 0.1825], ["N", 0.8333, 0.1667, 0.1825], ["Ga", 0.0, 0.5, 0.2248], ["Ga", 0.1667, 0.8333, 0.2248], ["Ga", 0.0, 0.0, 0.2248], ["Ga", 0.1667, 0.3333, 0.2248], ["Ga", 0.3333, 0.6667, 0.2248], ["Ga", 0.3333, 0.1667, 0.2248], ["Ga", 0.5, 0.5, 0.2248], ["Ga", 0.6667, 0.8333, 0.2248], ["Ga", 0.5, 0.0, 0.2248], ["Ga", 0.6667, 0.3333, 0.2248], ["Ga", 0.8333, 0.6667, 0.2248], ["Ga", 0.8333, 0.1667, 0.2248], ["N", 0.1667, 0.6667, 0.2387], ["N", 0.3333, 1.0, 0.2387], ["N", 0.1667, 0.1667, 0.2387], ["N", 0.3333, 0.5, 0.2387], ["N", 0.5, 0.8333, 0.2387], ["N", 0.5, 0.3333, 0.2387], ["N", 0.6667, 0.6667, 0.2387], ["N", 0.8333, 1.0, 0.2387], ["N", 0.6667, 0.1667, 0.2387], ["N", 0.8333, 0.5, 0.2387], ["N", 0.0, 0.8333, 0.2387], ["N", 1.0, 0.3333, 0.2387], ["H", 0.3333, 1.0, 0.2608], ["H", 0.1667, 0.1667, 0.2608], ["H", 0.3333, 0.5, 0.2608], ["H", 0.5, 0.8333, 0.2608], ["H", 0.6667, 0.6667, 0.2608], ["H", 0.6667, 0.1667, 0.2608], ["H", 0.8333, 0.5, 0.2608], ["H", 0.0, 0.8333, 0.2608], ["H", 1.0, 0.3333, 0.2608], ["Sm", 0.0605, 0.589, 0.727], ["O", 0.459, 0.8552, 0.6942], ["O", 0.5132, 0.7619, 0.9129], ["O", 0.6607, 0.8048, 0.6505], ["O", 0.1641, 0.0198, 0.8281], ["O", 0.2903, 0.2677, 0.862], ["Al", 0.7462, 0.2593, 0.7223], ["Al", 0.5267, 0.0779, 0.7654], ["O", 0.6563, 0.3504, 0.733], ["Al", 0.5033, 0.0212, 0.709], ["O", 0.8267, 0.8691, 0.9202], ["O", 0.1277, 0.3078, 0.9033], ["O", 0.6984, 0.88, 0.7788], ["O", 0.8936, 0.2892, 0.7967], ["Sm", 0.6483, 0.6459, 0.9283], ["Al", 0.86, 0.9259, 0.8514], ["O", 0.0024, 0.5001, 0.644], ["O", 0.9151, 0.3495, 0.7382], ["O", 0.4096, 0.358, 0.7767], ["O", 0.654, 0.5632, 0.8868], ["Al", 0.9675, 0.2632, 0.7622], ["O", 0.7054, 0.3238, 0.8927], ["Al", 0.9448, 0.1925, 0.8884], ["Al", 0.5234, 0.0816, 0.8199], ["Sm", 0.0526, 0.7996, 0.8259], ["O", 0.1156, 0.9764, 0.7034], ["Al", 0.3518, 0.0088, 0.9457], ["O", 0.8624, 0.5335, 0.7895], ["N", 0.432, 0.9384, 0.7922], ["O", 0.8247, 0.1594, 0.6448], ["O", 0.2548, 0.2646, 0.6987], ["N", 0.1378, 0.3332, 0.6487], ["O", 0.4096, 0.0762, 0.7381], ["Sm", 0.5298, 0.8081, 0.8149], ["O", 0.414, 0.5939, 0.7906], ["O", 0.7391, 0.3533, 0.8382], ["Al", 0.2259, 0.2582, 0.78], ["O", 0.2453, 0.651, 0.7573], ["N", 0.6773, 0.3639, 0.955], ["Al", 0.7703, 0.3612, 0.8011], ["Al", 0.1838, 0.6744, 0.9474], ["N", 0.1852, 0.8417, 0.9552], ["Al", 0.2869, 0.3135, 0.6621], ["N", 0.5017, 0.988, 0.9584], ["O", 0.6314, 0.5624, 0.7053], ["O", 0.6499, 0.1693, 0.6909], ["Al", 0.8412, 0.1535, 0.8243], ["O", 0.8275, 0.1265, 0.9591], ["Al", 0.1559, 0.5134, 0.6599], ["O", 0.8414, 0.6641, 0.959], ["O", 0.3417, 0.686, 0.9631], ["Al", 0.8496, 0.4975, 0.6573], ["O", 0.9987, 0.5382, 0.8596], ["Al", 0.6711, 0.1642, 0.6546], ["N", 0.8453, 0.657, 0.651], ["Al", 0.2661, 0.7937, 0.7784], ["O", 0.5168, 0.011, 0.6427], ["Al", 0.7506, 0.5102, 0.7143], ["N", 0.0199, 0.5067, 0.9579], ["Al", 0.0831, 0.1245, 0.7203], ["O", 0.4378, 0.467, 0.65], ["Sm", 0.6828, 0.1781, 0.928], ["O", 0.4362, 0.8537, 0.8724], ["Al", 0.615, 0.6573, 0.7349], ["Sm", 0.1227, 0.4927, 0.8255], ["O", 0.8526, 0.4617, 0.6941], ["O", 0.5028, 0.4883, 0.9621], ["O", 0.4388, 0.0917, 0.8506], ["O", 0.867, 0.7668, 0.8514], ["Al", 0.6143, 0.8956, 0.8833], ["O", 0.0011, 0.0101, 0.963], ["Al", 0.8466, 0.3715, 0.869], ["Al", 0.4903, 0.3329, 0.9472], ["O", 0.3621, 0.0064, 0.6866], ["O", 0.2026, 0.8698, 0.6475], ["O", 0.1566, 0.3126, 0.9591], ["Al", 0.6777, 0.655, 0.8551], ["Sm", 0.5442, 0.3306, 0.8671], ["O", 0.1649, 0.8288, 0.7539], ["Al", 0.223, 0.011, 0.6706], ["N", 0.2005, 0.1359, 0.7513], ["O", 0.6008, 0.2173, 0.7917], ["Al", 0.8427, 0.6572, 0.7701], ["N", 0.6675, 0.8186, 0.8557], ["Al", 0.3637, 0.8672, 0.6626], ["O", 0.2018, 0.3042, 0.817], ["Al", 0.3118, 0.5415, 0.7585], ["Sm", 0.4713, 0.6656, 0.6803], ["Al", 0.5227, 0.5161, 0.7934], ["O", 0.6992, 0.8262, 0.7203], ["O", 0.1679, 0.8279, 0.8791], ["O", 0.159, 0.37, 0.7651], ["Al", 0.0777, 0.6448, 0.8894], ["O", 0.1826, 0.7043, 0.8106], ["Sm", 0.4295, 0.3102, 0.7303], ["Al", 0.7363, 0.9727, 0.7439], ["N", 0.1969, 0.6074, 0.911], ["Al", 0.117, 0.1385, 0.8392], ["O", 0.9548, 0.1089, 0.6954], ["O", 0.9859, 0.0147, 0.6459], ["O", 0.4131, 0.0495, 0.9096], ["Al", 0.35, 0.67, 0.8866], ["N", 0.3416, 0.1654, 0.9621], ["O", 0.1792, 0.5418, 0.6966], ["O", 0.7044, 0.333, 0.6434], ["Al", 0.9773, 0.1642, 0.66], ["O", 0.9409, 0.6226, 0.9122], ["N", 0.9283, 0.0849, 0.7535], ["Al", 0.3518, 0.4307, 0.8419], ["O", 0.9241, 0.8204, 0.7866], ["N", 0.3166, 0.6822, 0.6478], ["O", 0.8812, 0.6523, 0.7335], ["Al", 0.1708, 0.159, 0.9524], ["Al", 0.4989, 0.8259, 0.9489], ["O", 0.9193, 0.3223, 0.9091], ["O", 0.6616, 0.053, 0.8293], ["O", 0.6589, 0.8369, 0.963], ["Al", 0.354, 0.9592, 0.8769], ["Al", 0.8625, 0.5209, 0.9443], ["O", 0.9947, 0.0718, 0.8722], ["Sm", 0.8452, 0.8332, 0.6773], ["O", 0.6595, 0.6035, 0.7676], ["N", 0.3131, 0.5619, 0.8547], ["N", 0.6472, 0.0737, 0.7395], ["Al", 0.084, 0.4105, 0.9281], ["O", 0.4311, 0.5628, 0.7316], ["O", 0.4284, 0.3418, 0.9123], ["N", 0.5428, 0.5054, 0.8321], ["O", 0.2907, 0.1631, 0.6476], ["Al", 0.2548, 0.2574, 0.8989], ["Sm", 0.0232, 0.8594, 0.9206], ["O", 0.9224, 0.2664, 0.8548], ["O", 0.1678, 0.0973, 0.9173], ["Al", 0.8299, 0.9749, 0.9485], ["Al", 0.2158, 0.9892, 0.738], ["O", 0.752, 0.0531, 0.8973], ["Al", 0.8877, 0.9597, 0.7849], ["N", 0.9276, 0.0502, 0.8199]]}, "definitions": "The barrier for holes is the channel's valence edge less the insulator's, and that for electrons is the insulator's conduction edge less the channel's. By our own rule, the glass's valence edge passes over one filled level for every 20 anions, which in oxides usually puts it 0.2 to 0.7 eV under the highest, and with nitrogen can put it further. Its conduction edge passes over up to as many empty levels that are spread over fewer than ten atoms.", "run_times": ["r²SCAN and HSE06 on the channel's crystal in our DFT code (4 atoms): 11 s on 16 vCPUs (Intel Xeon).", "melt, quench and vibrations of the glass with PET-MAD, 6 runs (118 atoms): 1,243 to 2,029 s each on 4 vCPUs (AMD EPYC, Intel Xeon).", "r²SCAN relaxation of the glass in our DFT code, 6 runs (118 atoms): 107 to 232 s each on 16 vCPUs (AMD EPYC, Intel Xeon).", "levels of the glass in our DFT code, once with HSE06 and twice with dielectric-dependent PBE0, 6 runs (118 atoms): 180 to 576 s each on 16 vCPUs (AMD EPYC, Intel Xeon).", "melt and quench of the insulator on the channel with PET-MAD, 10 runs (306 atoms): 788 to 1,403 s each on 16 vCPUs (AMD EPYC, Intel Xeon).", "r²SCAN relaxation of the stack in our DFT code, 10 runs (396 atoms): 362 to 858 s each on 16 vCPUs (AMD EPYC, Intel Xeon)."]}